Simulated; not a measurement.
{"formula": "La2RhIn", "space_group": "Cmcm", "property": "electric field gradients and quadrupole couplings", "method": {"name": "r²SCAN", "program": "dft", "known_error": "In our tests on 74 crystals, 83 quadrupole couplings of various elements lay typically 10% from the measured ones, and within 25% four times in five, though small ones can be far off."}, "notes": ["The gradients are for atoms at rest. Vzz is the tensor's principal value of largest size. A coupling is the size of eQVzz/h, for the isotope's tabulated quadrupole moment Q (Stone, IAEA, INDC(NDS)-0833, 2021).", "Spin–orbit coupling is left out, which can move the gradients at and beside In. In our tests it moved some heavy elements' by next to nothing, and Bi's in Bi₂Se₃ by over half."], "caution": "Some of these results are doubtful; see the notes after them.", "structure": {"cell": {"a": 4.045, "b": 15.481, "c": 7.38}, "sites": [["La", "8f", 0, 0.1423, 0.0016], ["Rh", "4c", 0, 0.3148, 0.25], ["In", "4c", 0, 0.4976, 0.25]], "relaxed_in": "r²SCAN", "starting_structure": "a calculated one from the Alexandria database"}, "values": {"sites": {"La": {"Vzz_1e21_V_per_m2": -6.43, "asymmetry": 0.79, "isotope": "139La", "quadrupole_coupling_size_MHz": 32.0, "highest_NQR_line_MHz": 6.4}, "Rh": {"Vzz_1e21_V_per_m2": -21.3, "asymmetry": 0.04}, "In": {"Vzz_1e21_V_per_m2": -15.6, "asymmetry": 0.19, "Vzz_axis": "along b (towards a neighbouring Rh)", "isotope": "115In", "quadrupole_coupling_size_MHz": 291, "highest_NQR_line_MHz": 48.4}}}, "ground_state": {"method": "r²SCAN", "program": "dft", "energy_above_hull_meV_per_atom": 31, "magnetic_order": "none"}, "notes_on_the_results": {"notes": ["By Löwdin's projections, In's p orbital along the axis of Vzz holds 0.83 electrons, and the two across it 0.66 each on average. These counts move charge from anions to cations, so they compare only between sites with like neighbours, and to about 0.03 electron. In our tests an imbalance of under 0.2 electron followed the gradient poorly.", "At La and Rh, a coarser mesh of k-points may change the gradient by up to a quarter, or by 0.04 × 10²¹ V/m² where it is small.", "The remaining notes are on the crystal's structure and ground state.", "Another structure of this formula, one built by analogy with a form of La₂RhTl, in space group Pnma, lies 26 meV per atom below the crystal."]}, "run_times": {"this_property": ["r²SCAN single point with electric field gradients, 2 runs (8 atoms): 21 s (1,764 k-points) and 21 s (1,125 k-points) on 16 vCPUs (Intel Xeon).", "r²SCAN single point (8 atoms, 400 k-points): 44 s on 4 vCPUs (Intel Xeon).", "Together these used 14 vCPU-minutes."]}}